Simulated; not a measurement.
{"defect": "a vacancy of O", "passivant": "N", "place": "0.1 Å into the amorphous SiO₂ from interface 1, the upper (001) face of Si₀.₇₅Ge₀.₂₅ under SiO₂", "stack": "HfO₂/SiO₂ on Si₀.₇₅Ge₀.₂₅(001)", "series": ["the passivants of one O vacancy (at O99, a vacancy of O) in a stack of HfO₂/SiO₂ on Si₀.₇₅Ge₀.₂₅(001), by the passivant", "N, at the vacancy that O99 leaves in a stack of HfO₂/SiO₂ on Si(001), and in stacks of the same bonding, by the channel's share of Ge"], "model": "The clean cell has 289 atoms and is 10.9 × 10.9 Å in the plane. It repeats 16 Å of Si₀.₇₅Ge₀.₂₅, 6 Å of amorphous SiO₂, 10 Å of amorphous HfO₂ and 6 Å of amorphous SiO₂, with no vacuum. The cell is a periodic stack of 16 Å of Si₀.₇₅Ge₀.₂₅(001), at Si's r²SCAN lattice in the plane, and 10 Å of amorphous HfO₂, of about 9.5 g/cm³, with 6 Å of amorphous SiO₂ between them on each side. The alloy is ordered, and its outermost plane on each face is all Si. The channel's two faces have 24 Si–O and 4 Si–H bonds, and 2 Si–Si between their own atoms. The film has just enough oxygen to close every shell. The learned potentials NEP89 and PET-MAD melted the film and cooled it over about 160 ps, with restraints that kept the faces' chosen bonds, the layers and a small dipole, and kept it from crystallising. It was chosen from several such quenches for a clean gap and a weak field in the channel, in r²SCAN, as HfO₂/SiO₂ on Si(001), whose elements were then changed. r²SCAN made and undid 12 defects in it, to let it settle, and relaxed its atoms and its period. A real interface has many local structures, and this is only one model.", "method": "Plane-wave PAW DFT in our DFT code, with waves that fade out about a cutoff of 510 eV and end at 561, the one k-point (¼, ¼, ¼) and 0.01 eV of Gaussian smearing. The meta-GGA r²SCAN and the screened hybrid HSE06 each relaxed all the atoms, at a fixed lattice. The learned potential PET-MAD, which knows no charge, relaxed 48 starts of the bare defect and 48 with the passivant, and proposed their forms. Rough neutral single points, and then the relaxed states' orbitals, suggested which charges could be stable with the Fermi level between about -1.6 and 2.5 eV on HSE06's scale below. No charge past ±4 was tried, nor past ±2 in a cell that differs from the clean one only by an O atom or an added H. r²SCAN relaxed the likeliest forms, and any that were built by rule, with the charge +2, 0, −1 or −2 when bare and +1, 0 or −1 with the passivant. In each charge that the bare defect or the passivated one held, it also relaxed any new form among the lowest two that another learned potential found from those forms and 32 or more distortions. For the bare and the passivated defect that search had two rounds, whose starts and forms are counted together, repeats included. The second had more and other distortions, and handed up to twice as many forms to r²SCAN. HSE06 relaxed the lowest of them, and further starts. Each charge's lowest state was then solved again with a free spin and a search for lower electronic states. A charge counts only if it stays at the defect, and its periodic images are removed by this study's own solution of Komsa and Pasquarello's model for layered dielectrics. The single points are only of the charges that HSE06 holds. So small a cell can't show a shallow level. A layer's band edges are calculated apart, in the same functional on a k-mesh, and lined up by the potential at its inner atoms. They are the bulk material's, and lack a thin layer's confinement, though a monolayer's are those of the lone sheet. A crystal's have r²SCAN's shift from spin–orbit coupling, which nothing else has, and a glass's lie in the tails of its bands. No energy has vibrations or temperature.", "known_errors": "Against 10 measured activation energies of H₂'s reaction with dangling bonds and of the H's loss, with zero-point terms, HSE06 was 0.35 eV off on average (16% of their size). That missed our marks, but beat predicting no change between like cases. The others' mean misses were: HISS 0.36 eV (17%), r²SCAN 0.39 eV (18%). At the Si and Ge of a channel, its barriers counted from H₂ in the gas were on average 0.33 eV too low (21%), and its energies to free an H atom 0.48 eV too high (18%). Some of the measured barriers count from H₂ dissolved in the oxide, which could move that first error by 0.1 eV (6%) either way. Those are all in Si, SiGe, SiC or SiO₂, and no other material's, passivant's or step's energy was checked. r²SCAN's anharmonic X–H stretches were on average 2.6% from 12 measured ones, some of them on free surfaces. That failed our check, as it did no better between like cases than predicting no change. Against 10 measured levels of dangling bonds at Si and SiC under SiO₂, HSE06 was 0.58 eV off on average (28% of the gap). That failed our check, as it did no better between like cases than predicting no change. On Si its +1/0 levels were on average 0.31 eV too low (28%), and its 0/−1 levels 0.13 eV too high (12%). On SiC those of a C adatom over a second-layer C, which may not be the measured centre, were 2.01 eV too high (62%). Against 46 measured levels of main-group defects in bulk crystals, placed in the middle of such stacks' channels, HSE06 gave a value for 43, and was 0.13 eV off on average (7% of the gap). That missed our marks, but beat predicting no change between like cases. Against 24 measured levels of transition metals placed likewise, HSE06 was 0.18 eV off on average (13% of the gap). That passed our check. Against 9 measured levels in insulators, which are less surely assigned, HSE06 gave a value for 7, and was 0.54 eV off on average (8% of the insulator's calculated gap), mostly too low. That missed our marks, but beat predicting no change between like cases. Against 36 measured valence offsets at insulators, HSE06 was 0.73 eV off on average (36% of their size), mostly too low. That missed our marks, but beat predicting no change between like cases. HSE06's isotropic hyperfine couplings were a median of 22% from 9 measured ones. That missed our marks, but beat predicting no change between like cases. This stack's HSE06 barrier for holes from amorphous HfO₂ into amorphous SiO₂, as a mean over its interfaces, is 0.54 eV (53%) under the median of 2 laboratories' measurements. A 4×4 k-mesh moved r²SCAN's formation energies of seven defects by up to 0.03 eV (about 1%) in a stack on Si that is 12 Å wide, and a Si vacancy's by 0.18 eV (about 5%) in one of 11 Å. The search for forms had one round unless the method says two, and it can miss a lower one, above all in a glass. After one round, a harder search put some charge over 0.1 eV lower in r²SCAN in 18 of 70 random defects, by 0.55 eV on average (19% of those formation energies) and up to 1.3. After two, a third round did so in 8 of 50 others, by 0.47 eV on average (23% of those formation energies) and up to 1.0. A state with fewer than two unpaired electrons had our DFT code's light search for lower electronic states, and its standard one lowered none of 180 such states. In 139 defects, VASP's r²SCAN levels on the same structures differed by 0.02 eV on average (0.8% of the first layer's HSE06 gap). In 73 cases drawn at random, a wider search from another seed found a passivated form over 0.1 eV lower in r²SCAN for 21, by up to 3.44 eV (74% of its binding energy). In 69 cases, VASP's r²SCAN binding energy on the same structures differed by 0.03 eV on average (0.5%).", "notes": ["At a level outside the gap of Si₀.₇₅Ge₀.₂₅, one of the two charges would in time give its carrier to those bands. It stays at the defect here, since this thin cell's gap is wider or its own atoms hold it.", "Bare: The defect may have further levels in its own layer's wider gap, since a charge whose orbital lies in the bands of Si₀.₇₅Ge₀.₂₅ can't be kept on it here.", "With the passivant: In HSE06's charge 0 the unpaired carrier is diffuse, with 47% of its spin near the defect and at most 15% on any atom, and the level 0/−1 lies near or past a band edge. So that may be a shallow state which this small cell confines, and whose depth it can't give.", "With the passivant: The defect may have further levels in its own layer's wider gap, since a charge whose orbital lies in the bands of Si₀.₇₅Ge₀.₂₅ can't be kept on it here."], "conventions": "Edges, levels and orbitals count from each functional's own valence edge of Si₀.₇₅Ge₀.₂₅, where that layer comes nearest to the bare defect. A built-in field makes that edge vary with depth, which moves any energy that changes the charge. A binding energy is what it takes to remove the passivant, and a reaction energy is negative where passivation gives energy off. An energy at an edge or at mid-gap has the Fermi level there in Si₀.₇₅Ge₀.₂₅, and each defect in its lowest held charge. Atoms keep their numbers in the clean stack, added ones follow those, and z runs across the layers. Each near atom is at its periodic image nearest the defect, so a bond may cross the cell's edge. An IAO charge is an atom's charge in our DFT code's intrinsic atomic orbitals.", "band_edges_eV": {"HSE06": {"Si₀.₇₅Ge₀.₂₅": {"valence": 0.0, "conduction": 0.91}, "amorphous SiO₂": {"valence": -4.21, "conduction": 3.26}, "amorphous HfO₂": {"valence": -3.45, "conduction": 2.1}}, "HISS": {"Si₀.₇₅Ge₀.₂₅": {"valence": 0.0, "conduction": 1.17}, "amorphous SiO₂": {"valence": -4.72, "conduction": 3.82}, "amorphous HfO₂": {"valence": -3.9, "conduction": 2.45}}, "TASK": {"Si₀.₇₅Ge₀.₂₅": {"valence": 0.0, "conduction": 0.84}, "amorphous SiO₂": {"valence": -3.98, "conduction": 4.51}, "amorphous HfO₂": {"valence": -3.18, "conduction": 2.13}}, "r²SCAN": {"Si₀.₇₅Ge₀.₂₅": {"valence": 0.0, "conduction": 0.57}, "amorphous SiO₂": {"valence": -3.6, "conduction": 2.76}, "amorphous HfO₂": {"valence": -2.92, "conduction": 1.53}}, "G₀W₀ from HSE06, in the bulk crystal, on HSE06's scale, with no like correction to the defect's levels": {"known_error": "G₀W₀'s edges aren't shown to be better than the hybrids'. It has no vertex terms or vibrations, its gap of Si is 1.41 eV, or 26% over the 1.12 measured at room temperature, and a start from r²SCAN made seven crystals' gaps 6 to 15% narrower.", "Si₀.₇₅Ge₀.₂₅": {"valence": -0.55, "conduction": 0.63}}}, "binding_energy_eV": {"against a free N atom": {"with both in charge 0": {"HSE06": 5.18, "HISS": 4.99, "r²SCAN": 5.5}, "with both in charge −1": {"HSE06": 7.83, "HISS": 7.93, "r²SCAN": 7.89}, "at the valence edge": {"HSE06": 5.18, "HISS": 4.99, "r²SCAN": 5.5}, "at mid-gap": {"HSE06": 5.46, "HISS": 5.36, "r²SCAN": 5.69}, "at the conduction edge": {"HSE06": 5.92, "HISS": 5.95, "r²SCAN": 5.97}}}, "reaction_energy_at_mid-gap_eV": {"exchanging atoms with N₂ molecules": {"HSE06": -0.56, "HISS": -0.67, "r²SCAN": -0.9}, "from NH₃, giving off 3/2 H₂": {"HSE06": 0.55, "HISS": 0.55, "r²SCAN": 0.09}}, "effect on the gap of Si₀.₇₅Ge₀.₂₅": {"bare, it is neutral across the gap; with the passivant, it has a level in the gap that may be shallow, as in HSE06 its carrier is diffuse": ["HSE06", "HISS", "TASK", "r²SCAN"]}, "lowest_held_charges_as_the_Fermi_level_rises_through_that_gap": {"bare": {"HSE06": ["0"], "HISS": ["0"], "TASK": ["0"], "r²SCAN": ["0"]}, "passivated": {"HSE06": ["0", "−1"], "HISS": ["0", "−1"], "TASK": ["0", "−1"], "r²SCAN": ["0", "−1"]}}, "charge_transition_levels_eV": {"bare": {"0/−1, which are never the lowest together in HSE06": {"HSE06": 2.83, "HISS": 3.16, "TASK": 3.09, "r²SCAN": 2.49}, "0/−2": {"HSE06": 2.02, "HISS": 2.37, "TASK": 2.11, "r²SCAN": 1.74}, "−1/−2, which are never the lowest together in HSE06": {"HSE06": 1.21, "HISS": 1.58, "TASK": 1.12, "r²SCAN": 1.0}}, "passivated": {"+1/0": {"HSE06": -0.49, "HISS": -0.32, "TASK": -0.97, "r²SCAN": -0.88}, "0/−1": {"HSE06": 0.17, "HISS": 0.22, "TASK": 0.08, "r²SCAN": 0.1}}}, "agreement_of_the_functionals": {"spread_of_the_binding_energy_at_mid-gap": "0.33 eV, or 6% of HSE06's binding energy", "all_give_the_reaction_with_the_elements_one_sign": true}, "bare_at_mid-gap_in_HSE06": [{"charge": "0", "net_spin_moment_mu_B": 0, "atoms": [{"atom": "Si96", "bonds_angstrom": {"O107": 1.674, "Si88": 2.378, "Ge87": 2.461, "Si95": 2.496}, "bond_angles_degrees": [98.4, 101.8, 106.6, 111.4, 114.9, 121.8], "iao_charge": 0.57, "iao_charge_in_the_clean_stack": 1.1}, {"atom": "Si95", "bonds_angstrom": {"O106": 1.65, "Si84": 2.376, "Si85": 2.404, "Si96": 2.496}, "bond_angles_degrees": [103.3, 104.0, 108.4, 110.6, 112.2, 118.3], "iao_charge": 0.56, "iao_charge_in_the_clean_stack": 1.07}], "distances_across_the_defect_angstrom": {"Si96–Si95": 2.5}, "new_bonds_angstrom": {"Si95–Si96": 2.5}, "largest_move_of_a_host_atom_angstrom": {"within 5 Å": 0.4, "beyond": 0.12}, "included_correction_for_periodic_images_eV": 0.0}], "passivated_in_HSE06": [{"charge": "+1", "net_spin_moment_mu_B": 0, "atoms": [{"atom": "N290", "bonds_angstrom": {"Si95": 1.669, "Si96": 1.82, "Si85": 1.864}, "bond_angles_degrees": [108.3, 120.5, 127.9], "iao_charge": -1.04}, {"atom": "Si85", "bonds_angstrom": {"N290": 1.864, "Si94": 2.343, "Ge80": 2.346, "Si77": 2.523}, "bond_angles_degrees": [96.9, 103.6, 106.6, 107.0, 109.4, 131.6], "iao_charge": 0.29, "iao_charge_in_the_clean_stack": -0.16}, {"atom": "Si95", "bonds_angstrom": {"O106": 1.583, "N290": 1.669, "Si84": 2.295}, "bond_angles_degrees": [118.0, 119.5, 121.6], "iao_charge": 1.23, "iao_charge_in_the_clean_stack": 1.07}], "new_bonds_angstrom": {"Si85–N290": 1.86, "Si95–N290": 1.67, "Si96–N290": 1.82}, "broken_bonds_angstrom": {"Si85–Si95": 2.87}, "largest_move_of_a_host_atom_angstrom": {"within 5 Å": 0.56, "beyond": 0.32}, "localised_orbitals": [{"eV": 0.62, "spin": "both", "filling": 0.0, "share_on_the_near_atoms": 0.67, "largest_shares": {"Si95": 0.33, "Si84": 0.06}}], "included_correction_for_periodic_images_eV": -0.03}, {"charge": "0", "net_spin_moment_mu_B": 1, "atoms": [{"atom": "N290", "bonds_angstrom": {"Si96": 1.619, "Si95": 1.625}, "bond_angles_degrees": [159.5], "iao_charge": -1.09}], "new_bonds_angstrom": {"Si95–N290": 1.63, "Si96–N290": 1.62}, "largest_move_of_a_host_atom_angstrom": {"within 5 Å": 0.14, "beyond": 0.08}, "hirshfeld_spins": {"N290": 0.15, "Ge87": 0.06, "Si88": 0.05, "Si85": 0.05}, "hyperfine_couplings_MHz": [{"atom": "Si84", "isotope": "Si-29", "isotropic": -17.5, "principal_values": [-32.5, -10.4, -9.5]}, {"atom": "Si96", "isotope": "Si-29", "isotropic": 29.8, "principal_values": [27.0, 30.5, 32.0]}, {"atom": "Si88", "isotope": "Si-29", "isotropic": -12.1, "principal_values": [-31.2, -2.9, -2.1]}, {"atom": "Si85", "isotope": "Si-29", "isotropic": -9.7, "principal_values": [-26.7, -1.4, -0.8]}], "localised_orbitals": [{"eV": 0.21, "spin": "down", "filling": 0.0, "share_on_the_near_atoms": 0.44, "largest_shares": {"N290": 0.12, "Ge87": 0.06, "Si88": 0.05, "Si85": 0.05}}], "included_correction_for_periodic_images_eV": -0.01}, {"charge": "−1", "net_spin_moment_mu_B": 0, "atoms": [{"atom": "N290", "bonds_angstrom": {"Si96": 1.62, "Si95": 1.626}, "bond_angles_degrees": [149.7], "iao_charge": -1.16}], "new_bonds_angstrom": {"Si95–N290": 1.63, "Si96–N290": 1.62}, "largest_move_of_a_host_atom_angstrom": {"within 5 Å": 0.17, "beyond": 0.09}, "included_correction_for_periodic_images_eV": -0.02, "near_atoms_angstrom": {"N290": [0.01, -0.01, 0.14], "Si95": [-1.21, -0.96, -0.37], "Si96": [1.17, 1.06, -0.18], "O106": [-2.05, -1.47, 0.96], "O107": [1.96, 1.44, 1.24], "Si85": [-0.12, -2.61, -1.73], "Ge87": [0.0, 2.77, -1.51], "Si88": [2.66, 0.14, -1.79], "Si84": [-2.82, 0.15, -1.68], "Ge80": [1.26, -1.25, -3.17], "Si160": [-1.8, -2.11, 2.39], "Ge79": [-1.38, 1.45, -3.1], "Si175": [2.77, 0.8, 2.47], "O97": [2.75, -2.65, -0.12], "O129": [2.99, -0.79, 2.29], "O169": [-1.18, -1.16, 3.56], "O220": [-0.63, -3.23, 2.27]}}], "higher_forms_with_the_passivant": {"charge 0": {"r²SCAN": [{"eV_higher": 1.11, "net_spin_moment_mu_B": 1, "new_bonds_angstrom": {"Si84–N290": 1.83, "Si85–N290": 1.79, "Si95–Si96": 2.37, "Si95–N290": 1.72}, "broken_bonds_angstrom": {"Si85–Si95": 3.1}}, {"eV_higher": 1.19, "net_spin_moment_mu_B": 1, "new_bonds_angstrom": {"Si88–N290": 1.65, "Si95–Si96": 2.5, "Si96–N290": 1.65}, "broken_bonds_angstrom": {"Si88–Si96": 3.06}}]}, "charge −1": {"r²SCAN": [{"eV_higher": 0.85, "net_spin_moment_mu_B": 0, "new_bonds_angstrom": {"Si85–N290": 1.64, "Si95–Si96": 2.51, "Si95–N290": 1.63}, "broken_bonds_angstrom": {"Si85–Si95": 3.01}}, {"eV_higher": 0.94, "net_spin_moment_mu_B": 0, "new_bonds_angstrom": {"Si84–O106": 1.64, "Si95–Si160": 2.37, "Si95–N290": 1.63, "Si96–N290": 1.63}, "broken_bonds_angstrom": {"Si84–Si95": 3.0, "O106–Si160": 3.25}}]}}, "run_times": ["r²SCAN relaxation in our DFT code, 19 runs (288 to 289 atoms): 195 to 993 s each on 16 vCPUs (AMD EPYC, Intel Xeon).", "search of the defect's forms with the learned potential PET-MAD, 4 runs (288 to 289 atoms): 361 to 677 s each on 16 vCPUs (AMD EPYC, Intel Xeon).", "r²SCAN single point with a search for lower states in our DFT code, 7 runs (288 to 289 atoms): 234 to 1,680 s each on 32 vCPUs (AMD EPYC, Intel Xeon).", "r²SCAN rough single points on the proposed forms in our DFT code, 5 runs (288 to 289 atoms): 86 to 285 s each on 16 vCPUs (AMD EPYC, Intel Xeon).", "r²SCAN relaxation in our DFT code, 8 runs (288 to 289 atoms): 298 to 2,242 s each on 32 vCPUs (AMD EPYC, Intel Xeon).", "relaxations with a learned potential, and not DFT, 10 runs (288 to 289 atoms): 6 to 12 s each on one shared H100.", "HSE06 relaxation in our DFT code (289 atoms): 642 s on 32 vCPUs (AMD EPYC).", "HSE06 single point with a search for lower states in our DFT code, 4 runs (288 to 289 atoms): 66 to 87 s each on one H200.", "HSE06 relaxation in our DFT code, 3 runs (288 atoms): 23 to 48 s each on one H200.", "HISS single point with a search for lower states in our DFT code, 3 runs (288 atoms): 81 to 100 s each on one H200.", "HISS single point with a search for lower states in our DFT code, 4 runs (289 atoms): 100 to 106 s each on one H100.", "TASK single point with a search for lower states in our DFT code, 7 runs (288 to 289 atoms): 222 to 678 s each on 32 vCPUs (AMD EPYC, Intel Xeon).", "r²SCAN relaxation in our DFT code, 5 runs (289 atoms): 18 to 36 s each on one H100.", "HSE06 relaxation in our DFT code, 4 runs (289 atoms): 28 to 64 s each on one H100.", "HSE06 single point with a search for lower states in our DFT code, 3 runs (289 atoms): 77 to 85 s each on one H100."]}